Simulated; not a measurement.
{"formula": "Ca11Pd4In9", "space_group": "Cmmm", "property": "orbital make-up of the electronic states", "method": {"name": "r²SCAN, with Löwdin's projections of the states", "program": "our DFT code", "known_error": "In our tests on 61 crystals, our DFT code and VASP agreed within 0.05 eV on a centre and 1 point on a share nine times in ten, but another choice of orbitals often changes a share by 10 to 60% of itself, and typically moves a centre by 0.1 eV, or by 0.3 for an early metal's d and 0.7 for a metal's p."}, "notes": ["Our DFT code projects the states on free atoms' orbitals, made orthogonal by Löwdin's method, and our own script averages over energy, so counts and shares are approximate.", "A shell's centre is the mean energy of the middle 80% of its filled states, over all its element's atoms, and its marks are the means around their 10% and 90% points. Its count includes its share of the bonds, so a formally empty shell has one too.", "Energies are from the Fermi level, and states are counted down to −12 eV, or −17 for In 5s and In 5p. A shell may have gaps between its marks, so its centre is a mean and needn't be a level. Weight in a distant band can pull a mark far out, and the centre too.", "Densities of states are of both spins, and are converged to about 5%, except beside narrow peaks and in dips. Those at the Fermi level are averaged over about 0.1 eV, so beside a steep edge they take in its tail.", "The rest of the states lies in shells that aren't named, such as most elements' outer s, or in no orbital, as between the atoms. Most metals' empty p shells aren't projected on, so their neighbours' counts and shares take in part of that weight.", "The empty d shell of Ca is projected on for the shares, and not for the counts.", "The d shell of Ca is wide enough to take in part of the neighbours' states, so its weight at the Fermi level can be too high.", "These states are calculated without spin–orbit coupling, which would split In 5p."], "structure": {"cell": {"a": 14.836, "b": 22.421, "c": 3.717}, "sites": [["Ca", "2a", 0, 0, 0], ["Ca", "4g", 0.3087, 0, 0], ["Ca", "4i", 0, 0.1608, 0], ["Ca", "4i", 0, 0.3736, 0], ["Ca", "8p", 0.2419, 0.1721, 0], ["Pd", "8q", 0.1522, 0.3991, 0.5], ["In", "2c", 0.5, 0, 0.5], ["In", "8q", 0.1022, 0.2674, 0.5], ["In", "8q", 0.151, 0.0702, 0.5]], "relaxed_in": "r²SCAN", "starting_structure": "a calculated one from the Alexandria database"}, "values": {"filled_shells": {"Pd 4d": {"electrons_per_atom": 9.6, "centre_eV": -2.77, "lower_mark_eV": -3.2, "upper_mark_eV": -2.1}, "In 5s": {"electrons_per_atom": 1.5, "centre_eV": -5.23, "lower_mark_eV": -6.9, "upper_mark_eV": -2.0}, "In 5p": {"electrons_per_atom": 2.8, "centre_eV": -1.58, "lower_mark_eV": -4.3, "upper_mark_eV": -0.2}}, "states_at_the_fermi_level_per_eV_per_atom": 0.57, "mean_states_per_eV_per_atom_in_ranges_from_the_fermi_level": {"−1.5 to 0 eV": 0.57, "−0.3 to 0 eV": 0.6, "0 to 0.3 eV": 0.48, "0 to 1.5 eV": 0.42}, "shares_at_the_fermi_level_percent": {"In 5p": 53, "Ca 3d": 33, "Pd 4d": 5, "In 5s": 3, "the rest": 7}, "states_at_the_fermi_level_per_eV_per_atom_of_its_element": {"Ca 3d": 0.41, "Pd 4d": 0.17, "In 5s": 0.039, "In 5p": 0.79}}, "ground_state": {"method": "r²SCAN", "program": "our DFT code", "energy_above_hull_meV_per_atom": 26, "magnetic_order": "none"}, "notes_on_the_results": {"notes": ["Within 1.5 eV of the Fermi level the density of states, per eV and atom and averaged over about 0.1 eV, is highest (0.63) at −0.25 eV. It stays above half of that from −1.63 to +0.33 eV, which reaches beyond those 1.5 eV. Within 1.5 eV of the Fermi level it is lowest (0.28) at +0.40 eV."]}, "run_times": {"this_property": ["Our DFT code, r²SCAN single point with density of states, 2 runs (24 atoms, 90 k-points, 648-point k-mesh for the density of states): 89 s to 2.3 min each on 16 vCPUs.", "Of these, the runs added for the analysis of the shells (methods run: r²SCAN) used 37 vCPU-minutes.", "Of these, the runs added for the analysis of the Fermi level (methods run: r²SCAN) used 24 vCPU-minutes.", "A calculation may also rest on runs that weren't added for it."]}}